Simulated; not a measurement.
{"formula": "DyFeC2", "space_group": "Amm2", "property": "electric field gradients and quadrupole couplings", "method": {"name": "r²SCAN", "program": "our DFT code", "known_error": "In our tests on 74 crystals, none a known magnet or with a U, 83 quadrupole couplings lay typically 10% from the measured ones, but small ones can be far off, and in four salts with nearly degenerate d orbitals Fe's Mössbauer splittings were mostly 1.6 to 3 times too large."}, "notes": ["The gradients are for atoms at rest. Vzz is the tensor's principal value of largest size.", "In our tests on five metals of lanthanides with 4f in the core, each relaxed in both codes, our DFT code's and VASP's gradients at atoms other than the lanthanide and Pt differed by up to a quarter, and small ones and their asymmetries by more.", "The remaining notes are on the crystal's structure and ground state.", "Dy is calculated as trivalent, with its 4f electrons held in the core, so their moment and levels are left out. Its PAW file is pslibrary's, regenerated with an added f projector that was set by agreement with VASP.", "r²SCAN puts the magnetic metals Cr, Fe and Co too low in energy beside many of their compounds, so one that has been made can seem unstable, most of all where that element is among its competing phases.", "r²SCAN can give a metal moments that are too large, or that the real one lacks, and can choose the wrong order."], "caution": "Some of these results are doubtful; see the notes after them.", "values": {"sites": {"Dy": {"Vzz_1e21_V_per_m2": null}, "Fe": {"Vzz_1e21_V_per_m2": -4.6, "asymmetry": 0.11}, "C": {"Vzz_1e21_V_per_m2": 2.03, "asymmetry": 0.6}}}, "structure": {"cell": {"a": 3.71, "b": 4.517, "c": 5.89}, "sites": [["Dy", "2a", 0, 0, 0], ["Fe", "2b", 0.5, 0, 0.406], ["C", "4e", 0.5, 0.1562, 0.7165]], "relaxed_in": "r²SCAN", "starting_structure": "a calculated one from the Materials Project"}, "ground_state": {"method": "r²SCAN", "program": "our DFT code", "energy_above_hull_meV_per_atom": 20, "magnetic_order_without_4f_moments": "antiferromagnetic"}, "notes_on_the_results": {"notes": ["In 10²¹ V/m², Vzz comes out as +4.29 (asymmetry 0.79) at Dy. That isn't given as a value, since the 4f electrons are frozen as a round shell, which leaves out their own gradient.", "By Löwdin's projections, C's p orbital along the axis of Vzz holds 1.09 electrons, and the two across it 1.15 each on average. These counts move charge from anions to cations, so they compare only between sites with like neighbours, and to about 0.03 electron. In our tests an imbalance of under 0.2 electron followed the gradient poorly.", "At Fe, a coarser mesh of k-points may change the gradient by up to a quarter, or by 0.04 × 10²¹ V/m² where it is small.", "The gradients are those of the magnetic state, whose order, uneven filling of the orbitals or slight distortion can give a site a gradient or an asymmetry that the structure's symmetry forbids. Where it makes a site's atoms differ, the largest is given. Vzz runs from −1.85 to +2.03 at C.", "The remaining notes are on the crystal's structure and ground state.", "In its magnetic order, a distortion strains the crystal by up to 1.0% and shifts atoms by up to 0.02 Å, which is averaged out in the structure that is given."]}, "run_times": {"this_property": ["Our DFT code, r²SCAN single point with electric field gradients, 2 runs (8 atoms, spin-polarised): 1.9 min (2,025 k-points) and 3.6 min (4,312 k-points) on 16 vCPUs (AMD EPYC).", "Our DFT code, r²SCAN single point (8 atoms, 2,304 k-points, spin-polarised): 2.6 min on 16 vCPUs (AMD EPYC).", "Together these used 2.2 vCPU-hours."]}}